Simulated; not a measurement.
{"formula": "Y3AgSnSe7", "space_group": "P6_3", "property": "relaxed structure and formation energy", "method": {"name": "r²SCAN", "program": "dft", "known_error": "On compounds other than oxides and halides in our tests, it missed measured formation enthalpies by 0.06 eV per atom and volumes by 1.6% on average. Its competing phases and elements may have used any of our builds. Put on one zero, their energies agreed within 0.13 meV per atom in nine of ten, but about one magnetic run in fifty ended in another state."}, "notes": ["A learned potential took the relaxation's first steps, and DFT finished it. No distortion of lower symmetry was looked for, except any that an order of spins or orbitals brings, so the crystal may be unstable against one.", "The values with spin–orbit coupling rest on a further run, with no atom moved. All the others leave it out.", "The hull is built from a list of measured and predicted phases of these elements, in the same method. Most of those were relaxed by a learned potential and then loosely by DFT, which in a few left the potential's cell as it was.", "In our tests the cohesive energies of 22 transition metals missed by 0.4 eV per atom on average, and a compound carries its elements' errors in proportion.", "A label such as Se1 counts that element's sites, in the structure's order.", "Our list of phases has no other structure of this formula, so none was compared.", "r²SCAN puts Cu's and Ag's filled d levels too high, so such a compound's gap is typically 0.6 to 1.1 eV too narrow, and can close."], "caution": "Some of these results are doubtful; see the notes after them.", "values": {"formation_energy_eV_per_atom": -1.454, "energy_above_hull_meV_per_atom": 46, "cohesive_energy_eV_per_atom": 4.47, "band_gap_eV": 1.48, "gap_is_direct": true, "least_direct_gap_eV": 1.48, "density_g_per_cm3": 5.85, "volume_Å3_per_atom": 24.75, "magnetic_order": "none", "formation_energy_with_spin_orbit_eV_per_atom": -1.452, "band_gap_with_spin_orbit_eV": 1.41, "least_direct_gap_with_spin_orbit_eV": 1.41, "dimensions_of_bonding": 3, "is_polar": true, "nearest_neighbours_Å": {"Sn–Se": 2.53, "Ag–Se": 2.58, "Y–Se": 2.85}, "neighbours": {"Ag": "6 Se (3 at 2.58 and 3 at 3.45 Å) and 2 Ag at 3.24 Å", "Y": "8 Se (7 at 2.85 to 3.34 and 1 at 3.83 Å) and 2 Ag at 3.48 and 3.75 Å [1 more Se at 4.07 Å]", "Sn": "4 Se (1 at 2.53 and 3 at 2.54 Å) [SnSe₄ tetrahedron, angles 100 to 118°]", "Se1": "1 Sn at 2.53 Å and 3 Y at 2.97 Å", "Se2": "1 Sn at 2.54 Å and 3 Y (1 at 2.98, 1 at 3.01 and 1 at 3.34 Å)", "Se3": "2 Ag at 2.58 and 3.45 Å and 4 Y (3 at 2.85 to 3.02 and 1 at 3.83 Å)"}, "shortest_distances_of_other_pairs_Å": {"Y–Sn": 3.92}, "lowest_mixture_of_other_formulas": [{"formula": "Y2Se3", "space_group": "Fddd", "share_of_atoms": 0.417, "formation_energy_eV_per_atom": -2.198, "structure_is_from": "the Materials Project"}, {"formula": "YAgSe2", "space_group": "P-42_1m", "share_of_atoms": 0.333, "formation_energy_eV_per_atom": -1.434, "structure_is_by_analogy": true}, {"formula": "SnSe2", "space_group": "P-3m1", "share_of_atoms": 0.25, "formation_energy_eV_per_atom": -0.426, "structure_is_from": "the Materials Project"}], "energy_above_that_mixture_meV_per_atom": 46}, "structure": {"cell": {"a": 10.281, "c": 6.489}, "sites": [["Ag", "2a", 0, 0, 0], ["Y", "6c", 0.1537, 0.3606, 0.2965], ["Sn", "2b", "1/3", "2/3", 0.7281], ["Se", "2b", "1/3", "2/3", 0.1178], ["Se", "6c", 0.0821, 0.561, 0.5451], ["Se", "6c", 0.124, 0.2747, 0.874]], "relaxed_in": "r²SCAN", "before_relaxation": {"source": "a guess, made by putting other elements into another crystal's structure, and relaxing or resizing it with learned potentials", "space_group": "P6_3", "cell": {"a": 10.251, "c": 6.492}, "sites": [["Ag", "2a", 0, 0, 0], ["Y", "6c", 0.1559, 0.3609, 0.2257], ["Sn", "2b", "1/3", "2/3", 0.6568], ["Se", "2b", "1/3", "2/3", 0.0446], ["Se", "6c", 0.0816, 0.5596, 0.4739], ["Se", "6c", 0.1221, 0.2696, 0.8032]]}}, "notes_on_the_results": {"notes": ["The crystal's relaxation moved far from the starting structure.", "Through its 6 Se, Ag shares faces with 2 Ag and 6 Y, and corners with 6 Y. Through its 8 Se, Y shares faces with 2 Ag and 2 Y, edges with 4 Y and 1 Sn, and corners with 2 Ag, 6 Y and 2 Sn. Through its 4 Se, Sn shares edges with 3 Y, and corners with 6 Y.", "The formation energy is relative to fcc Ag, hcp Y (ferromagnetic in r²SCAN, unlike the real metal; the moments lower that metal by about 40 meV per Y atom), grey Sn and trigonal Se.", "No moments survive from a start with parallel spins.", "The band gap is direct, at a point near k = (0, 0, 0.36). Here k is in the reciprocal axes of the conventional cell."]}, "run_times": {"relaxation_and_ground_state": ["The learned potential PET-MAD, first guess at the structure, which DFT may not use (24 atoms): 15 s on 4 vCPUs (AMD EPYC).", "r²SCAN single point, 2 runs (24 atoms): 10 s (96 k-points) and 36 s (36 k-points, spin-polarised) on 16 vCPUs.", "r²SCAN single point (24 atoms, 12 k-points): 24 s on 4 vCPUs (Intel Xeon).", "r²SCAN relaxation (24 atoms, 36 k-points, 10 steps): 24 s on 16 vCPUs (AMD EPYC).", "r²SCAN single point with band energies, 2 runs (24 atoms, 36 k-points): 16 s (bands at 37 k-points) and 30 s (bands at 18 k-points) on 16 vCPUs.", "r²SCAN+SOC single point with band energies (24 atoms, 12 k-points, bands at 10 k-points): 58 s on 16 vCPUs (Intel Xeon).", "Together these used 49 vCPU-minutes."]}}